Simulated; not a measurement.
{"formula": "Y4IrTe", "space_group": "Pnma", "property": "Bader charges", "method": {"name": "r²SCAN, with Bader's analysis of the density", "program": "our DFT code", "known_error": "In our tests on over 100 crystals, our DFT code's and VASP's mean charges of an element differed by 0.01 e in the median, and by about 0.3 e at most, in perchlorates, where our DFT code's match a calculation with all the electrons."}, "notes": ["Sites are numbered by element in the order of the structure's list, and are given only where an element's atoms differ by 0.05 e or more.", "A Bader charge is not an oxidation state: in a salt it's usually smaller, and in an alloy it also counts how the atoms share the space.", "Our own script averages the atoms' charges, and gives any maximum of the density on a bond between two like atoms of a non-metal or metalloid to those atoms.", "Electrons between the atoms, as in an electride, count as an atom's unless the density has a maximum there.", "The values leave out spin–orbit coupling."], "caution": "The crystal's structure or ground state is in some doubt; see the notes after the results.", "values": {"mean_charges_e": {"Y": 1.24, "Ir": -3.19, "Te": -1.78}, "charges_of_unlike_sites_e": {"Y1": 1.24, "Y2": 1.06, "Y3": 1.51, "Y4": 1.16}, "mean_basin_volumes_Å3": {"Y": 20.0, "Ir": 39.4, "Te": 40.6}}, "structure": {"cell": {"a": 8.109, "b": 4.051, "c": 19.483}, "sites": [["Y", "4c", 0.0006, 0.25, 0.0677], ["Y", "4c", 0.3541, 0.25, 0.1453], ["Y", "4c", 0.3621, 0.25, 0.9515], ["Y", "4c", 0.4612, 0.25, 0.715], ["Ir", "4c", 0.2433, 0.25, 0.5473], ["Te", "4c", 0.2373, 0.25, 0.3091]], "relaxed_in": "r²SCAN", "starting_structure": "a calculated one from the Alexandria database"}, "ground_state": {"method": "r²SCAN", "program": "our DFT code", "energy_above_hull_meV_per_atom": 21, "magnetic_order": "ferromagnetic", "kind_of_order_is_decided_in_this_method": false}, "notes_on_the_results": {"notes": ["The remaining notes are on the crystal's structure and ground state.", "The magnetic order is undecided, since the lowest states are too close to rank with confidence. DFT often gives a metal weak moments that the real one lacks, so this one's may not be real."]}, "run_times": {"this_property": ["Our DFT code, r²SCAN single point with Bader charges (24 atoms, 140 k-points, spin-polarised): 2.5 min on 16 vCPUs (Intel Xeon)."]}}